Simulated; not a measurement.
{"formula": "Sr2ScGaO5", "space_group": "Ima2", "property": "point defect", "of": {"defect": "interstitial H"}, "method": {"name": "r²SCAN supercell at one k-point, searched from several starting structures in PBEsol, corrected for its size, and set against HSE06's band edges", "program": "VASP 6.6.1, with our DFT code for the band edges and the permittivity, and pydefect 0.10.1 for the correction", "known_error": "Hydrogen's levels were 0.07 eV from measured ones on average in eight semiconductors, though in wide gaps it came out deep where a shallow state is also seen; formation energies were 0.5 eV off for Schottky and Frenkel pairs, nearly all in halides, and a like calculation of neutral oxygen vacancies was 0.8 eV off."}, "notes": ["Charges from +1 to −1 were calculated, in a supercell of 90 atoms whose images lie 11.8 Å apart. There, at one mean-value k-point, away from Γ, VASP relaxed eleven defect structures with PBEsol, and then, with r²SCAN, the best at each charge that the defect held. A relaxation stops, often at its first step in the second functional, once it is predicted to gain under 4 meV more in the first or 8 meV in the second, and that gain is counted. One that runs out of steps may have up to 50 meV left. The size correction (after Kumagai and Oba) uses a static permittivity of 12 to 21 by axis.", "Only its likeliest places were calculated, so a lower one may have been missed. Only the nearest neighbours are listed, so longer bonds may be left out. HSE06 often makes so wide a gap too narrow, by a few tenths of an eV or, in the widest, by over 2 eV, so levels may lie further from one edge or both than is given, and one just inside the true gap may be missed. The edges' error also passes into the formation energies of charged states, and of those with a shallow or localised carrier.", "The remaining notes are on the crystal's structure and ground state.", "The gap in r²SCAN is typically 20 to 30% too narrow, by our tests."], "caution": "Some of these results are doubtful; see the notes after them.", "structure": {"cell": {"a": 15.112, "b": 5.925, "c": 5.697}, "sites": [["Sr", "8c", 0.1116, 0.0205, 0], ["Sc", "4a", 0, 0, 0.4937], ["Ga", "4b", 0.25, 0.5722, 0.0238], ["O", "4b", 0.25, 0.6592, 0.3447], ["O", "8c", 0.012, 0.7465, 0.2459], ["O", "8c", 0.1441, 0.0663, 0.4721]], "relaxed_in": "r²SCAN", "starting_structure": "a calculated one from the Materials Project"}, "values": {"host_band_gap_eV": 4.5, "stable_charges": [1, -1], "transition_levels": [{"charges": "+1/-1", "above_valence_band_eV": 2.84, "below_conduction_band_eV": 1.66}], "formation_energy_with_fermi_level_at_valence_band_top_eV": {"+1": -1.39, "-1": 4.29}, "formation_energy_with_fermi_level_in_mid_gap_eV": 0.86, "growth_for_these_energies": {"favours_the_defect": "most", "chemical_potentials_from_elements_at_0_K_eV": {"H": -0.71}, "in_equilibrium_with": ["H₂ gas at 1000 K and 1 bar"]}}, "ground_state": {"method": "r²SCAN", "program": "our DFT code", "energy_above_hull_meV_per_atom": 0, "magnetic_order": "none"}, "notes_on_the_results": {"notes": ["Aligned by the mean electrostatic potential, HSE06's valence-band top lies 0.76 eV below r²SCAN's, and its conduction-band bottom 0.33 eV above r²SCAN's, whose gap is 3.41 eV with the supercell's settings. Unless it is said below, a deep level stays put while those edges move, so its depth changes by that edge's shift.", "The level (+1/−1) takes more than one electron at once (negative U), and there the charge 0 lies 1.23 eV higher with its electron self-trapped (and its self-interaction taken out).", "At a charge of +1, it has 1 O at 1.01 Å. At a charge of −1, it has 1 Ga at 1.75 Å and 2 Sr at 2.47 Å.", "These further numbers aren't settled. The distortion that traps the electron costs 1.85 eV, so that its light would peak at 2.22 eV.", "With the Fermi level at the valence-band top, the formation energy is 2.68 eV at a charge of 0. By these runs that charge is never stable.", "H₂ is taken as no richer than at 1000 K and 1 bar, and all else is at 0 K. Steam and hydrogen's other gaseous compounds are counted only as solids at 0 K, so in a crystal that hydrogen reduces easily the true formation energy is higher. With the Fermi level less than 1.39 eV above the valence-band top, or less than 0.21 eV below the conduction-band bottom, its energy is below zero, so it would form until it had pushed the Fermi level back."]}, "run_times": {"this_property": ["Our DFT code, r²SCAN single point (18 atoms, 32 k-points): 11 s on 4 vCPUs (AMD EPYC).", "Our DFT code, HSE06 single point (18 atoms, 32 k-points): 54 s on 16 vCPUs (AMD EPYC).", "Our DFT code, r²SCAN single point with band energies (18 atoms, 75 k-points, bands at 4 k-points): 16 s on 4 vCPUs (AMD EPYC).", "Our DFT code, r²SCAN DFPT Γ-point phonons, permittivity and Born charges with their ground state (18 atoms, 32 k-points, further k-points of its own for the field's response): 6.7 min on 4 vCPUs (AMD EPYC 7R43).", "pydefect, finite-size charge corrections, 18 runs: 2 to 4 s each on 4 vCPUs (AMD EPYC), summing to 43 s.", "Its runs, timed or not, include those on the perfect crystal, and any on an element, but not those behind its hull of competing phases."]}}